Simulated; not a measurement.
{"material": "amorphous SiO₂/largely crystalline HfO₂ with an oxide layer of 75% Cs and 25% Ga", "family": "dipole layers between amorphous silica and largely crystalline hafnia", "design": {"dopant": "Ga", "codopant": "Cs", "share": 75}, "added_cations_1e14_per_cm2": {"Cs": 5.44, "Ga": 1.81}, "method": "Learned potentials made this structure. NEP89 quenched the two films, and PET-MAD relaxed them, and then, with every mass set to 25 u, melted the middle of the stack at 5000 K, held it at 3200 K for 4.5 ps, cooled it to 1400 K in 9 ps and then to 100 K, and relaxed it. r²SCAN at 500 eV (PAW, Γ point, dipole correction) then relaxed it for up to 12 steps, towards 0.12 eV/Å. Atoms tagged 0 stayed where the potentials put them, and those tagged 2 moved as one body. The undoped stacks' and crystalline oxides' values were calculated beforehand in the DFT code, with the same PAW files. A threshold shift is the vacuum step of a blank, which is the same stack with a layer of HfO₂, less this stack's.", "check_against_measurements": "This method missed its check: for six elements, differences between mean shifts were 0.32 V off, where 0.25 was allowed and predicting no change gives 0.44. That supports a large change's direction, and not its size. The other quantities are unchecked. No measured shift was compared for Cs. No measured shift was compared for Ga.", "limits": "There is no silicon channel, gate metal or fixed charge, and the layer was put at the interface by hand. The potentials have no explicit long-range electrostatics. PET-MAD's energies favour large dipoles more than r²SCAN's do, so it probably exaggerates differences between layers. The slab's free faces can set its gap. The melt's height is fixed by an assumed volume for each oxide, which the added thickness mostly repeats.", "note": "This is one small glass. Its step scatters from glass to glass by 0.6 to 1.2 V, depending on the layer, so only the mean of many is a prediction. A state's shares are as the DFT code divides it among the atoms, and another division would give other shares.", "zero_of_the_shifts": "The blank only adds HfO₂ to HfO₂, which should shift nothing, yet its vacuum step lies 0.26 ± 0.05 V from that of the stack with no layer, for an unknown cause. So the zero of these shifts is unsure by about that much, and those from the blank were mostly more negative than the measured ones.", "threshold_shift_of_all_cells_V": {"mean": -1.679, "standard_error": 0.126, "cells": 123, "mean_from_the_stack_with_no_layer": -1.419}, "r2SCAN": {"vacuum_step_hafnia_less_silica_eV": -1.976, "slab_gap_eV": 2.224, "highest_filled_state_shares": {"O": 0.94, "Si": 0.05, "Hf": 0.0, "Ga": 0.0, "Cs": 0.01}, "lowest_empty_state_shares": {"O": 0.54, "Si": 0.02, "Hf": 0.12, "Ga": 0.25, "Cs": 0.07}, "threshold_shift_V": 0.548, "largest_force_left_eV_per_angstrom": 0.111, "dopants": {"Cs": {"effective_coordination_number": 5.06, "oxygen_bond_angstrom": 3.053, "share_of_its_oxygens_on_Si": 0.67, "share_of_its_oxygens_on_Hf": 0.33}, "Ga": {"effective_coordination_number": 3.41, "oxygen_bond_angstrom": 1.823, "share_of_its_oxygens_on_Si": 0.5, "share_of_its_oxygens_on_Hf": 0.5}}, "Si_O_Si_bridges": 46, "oxygens_on_one_Si": 5, "O_O_bonds": 0}, "structure_from_the_learned_potentials": {"cell_angstrom": [10.5, 10.5, 30.0], "elements": "O Si Si Si O O O Si O O O Si Si O Si O Si Si Si O Si O O Si O O O Si Si O O O O O Si O O Si O O Si O O O O Si O O Si O O O O Si O Si O O O Si Si O O Si O O O O O O O O O O O O O O O Hf O O O Hf O O O Hf O O Hf O Hf O O O O Hf O O O Hf O O Hf O O Hf Hf Hf O O O Hf O Hf O O O O O Hf Hf Hf Hf O O O Hf Hf O O Hf O O O Hf Hf Hf O Hf O O O O O O Ga Cs Cs O O Cs Cs O Ga Cs Cs", "tags": "00111100000110111001000110100110001110100111110011010100111110001101111012212111111212121221211121122221122121122121221212122111122212221121222111111111111111", "positions_angstrom": [[3.377, 3.662, 5.915], [4.443, 4.417, 6.899], [7.244, 6.678, 9.017], [6.764, 4.245, 10.76], [9.83, 6.061, 11.641], [1.844, 7.058, 11.866], [4.053, 10.207, 8.364], [3.452, 9.07, 7.361], [10.32, 10.194, 5.729], [0.429, 7.787, 7.012], [9.6, 4.135, 7.227], [4.868, 9.039, 11.385], [4.406, 0.33, 9.821], [0.727, 4.237, 5.272], [3.319, 6.397, 11.446], [4.403, 1.901, 9.85], [0.919, 2.809, 10.793], [1.226, 7.245, 8.36], [0.24, 4.218, 8.345], [4.295, 7.596, 10.978], [5.361, 7.169, 6.844], [0.87, 9.965, 8.184], [9.397, 2.346, 5.238], [8.851, 8.957, 10.521], [0.605, 1.34, 10.132], [4.699, 8.564, 6.457], [7.726, 9.32, 14.392], [9.644, 3.925, 5.64], [10.428, 0.563, 8.859], [3.625, 10.156, 11.221], [9.199, 10.26, 9.617], [4.219, 6.012, 6.776], [7.773, 5.666, 7.871], [6.551, 6.678, 5.852], [2.983, 5.375, 14.185], [5.174, 3.924, 11.065], [10.495, 3.782, 9.878], [0.819, 9.331, 6.684], [2.942, 6.447, 15.439], [2.749, 7.837, 8.199], [1.814, 3.294, 6.118], [8.334, 7.784, 9.521], [3.595, 4.068, 14.967], [7.506, 3.114, 10.008], [3.838, 5.87, 12.922], [0.371, 7.281, 11.262], [6.019, 4.172, 6.506], [0.948, 5.666, 8.457], [7.283, 8.588, 13.084], [7.513, 4.5, 12.26], [9.992, 1.498, 7.606], [10.048, 8.626, 11.644], [1.41, 1.772, 5.708], [3.892, 3.66, 10.017], [2.364, 9.515, 6.233], [7.235, 5.285, 6.362], [5.607, 8.812, 12.841], [2.498, 3.043, 10.802], [0.58, 7.72, 9.729], [0.321, 3.905, 13.756], [8.598, 5.63, 12.655], [4.112, 3.984, 8.424], [5.928, 7.349, 8.371], [10.37, 1.303, 6.024], [6.814, 5.817, 10.288], [1.482, 5.016, 13.691], [1.483, 3.366, 7.716], [7.72, 9.22, 11.64], [5.732, 9.908, 10.272], [9.428, 4.785, 13.842], [3.23, 5.28, 10.338], [8.346, 4.826, 5.245], [10.359, 9.594, 18.982], [3.413, 5.317, 22.944], [10.412, 0.066, 22.941], [8.627, 1.457, 21.1], [6.911, 7.844, 22.754], [2.061, 4.299, 17.494], [8.58, 5.758, 17.274], [3.404, 8.043, 20.546], [5.148, 6.719, 21.075], [1.638, 1.408, 20.994], [7.821, 6.981, 13.165], [10.413, 3.843, 24.33], [8.685, 9.296, 20.909], [8.661, 2.549, 24.702], [4.973, 3.933, 20.529], [1.662, 1.179, 23.224], [3.543, 1.501, 19.123], [5.161, 7.801, 24.71], [3.413, 3.841, 24.327], [0.034, 6.856, 19.043], [5.164, 1.178, 23.224], [5.13, 9.222, 20.889], [5.071, 5.155, 17.378], [6.922, 1.517, 19.094], [3.411, 2.59, 22.741], [8.654, 0.228, 19.503], [5.197, 1.424, 21.121], [1.666, 4.989, 24.761], [3.412, 0.063, 22.938], [8.662, 6.435, 23.241], [1.661, 2.549, 24.695], [3.363, 6.466, 19.102], [1.509, 5.506, 19.341], [8.662, 10.246, 24.758], [10.413, 5.319, 22.949], [6.951, 8.129, 20.664], [10.411, 9.098, 24.337], [1.616, 0.298, 19.207], [1.641, 6.696, 21.073], [5.162, 2.548, 24.696], [10.405, 2.594, 22.743], [8.681, 5.535, 19.151], [5.163, 4.988, 24.76], [10.431, 8.155, 20.598], [10.403, 7.845, 22.755], [8.66, 7.802, 24.716], [10.278, 1.571, 19.12], [6.911, 2.592, 22.742], [6.861, 6.854, 19.136], [8.662, 1.182, 23.227], [6.95, 2.897, 20.593], [5.164, 6.43, 23.238], [6.914, 3.841, 24.329], [1.715, 9.224, 20.671], [3.518, 9.473, 18.89], [6.993, 4.294, 19.105], [5.179, 0.165, 19.508], [3.412, 9.097, 24.333], [6.914, 5.317, 22.946], [1.663, 10.244, 24.755], [10.362, 2.916, 20.601], [5.161, 10.244, 24.756], [1.66, 7.802, 24.708], [8.664, 4.99, 24.762], [5.35, 5.53, 19.324], [3.411, 2.683, 20.7], [6.912, 9.096, 24.336], [1.83, 3.951, 20.591], [1.662, 6.431, 23.238], [6.913, 0.064, 22.941], [3.41, 7.842, 22.753], [8.689, 6.781, 21.008], [0.459, 3.007, 15.115], [10.36, 4.296, 19.063], [1.654, 1.095, 17.201], [1.356, 2.767, 16.697], [10.131, 7.375, 15.712], [3.006, 9.349, 15.598], [8.666, 3.961, 20.889], [0.401, 2.967, 12.382], [4.314, 1.99, 13.033], [6.477, 7.714, 16.426], [6.922, 9.547, 19.048], [3.51, 5.034, 16.592], [8.252, 1.506, 12.152], [7.412, 3.423, 16.288]]}, "structure_after_r2SCAN": {"cell_angstrom": [10.5, 10.5, 30.0], "elements": "O Si Si Si O O O Si O O O Si Si O Si O Si Si Si O Si O O Si O O O Si Si O O O O O Si O O Si O O Si O O O O Si O O Si O O O O Si O Si O O O Si Si O O Si O O O O O O O O O O O O O O O Hf O O O Hf O O O Hf O O Hf O Hf O O O O Hf O O O Hf O O Hf O O Hf Hf Hf O O O Hf O Hf O O O O O Hf Hf Hf Hf O O O Hf Hf O O Hf O O O Hf Hf Hf O Hf O O O O O O Ga Cs Cs O O Cs Cs O Ga Cs Cs", "tags": "00111100000110111001000110100110001110100111110011010100111110001101111012212111111212121221211121122221122121122121221212122111122212221121222111111111111111", "positions_angstrom": [[3.377, 3.662, 5.915], [4.443, 4.417, 6.899], [7.246, 6.68, 9.007], [6.721, 4.271, 10.755], [9.784, 6.099, 11.597], [1.831, 7.091, 11.822], [4.053, 10.207, 8.364], [3.452, 9.07, 7.361], [10.32, 10.194, 5.729], [0.429, 7.787, 7.012], [9.6, 4.135, 7.227], [4.842, 9.078, 11.356], [4.364, 0.36, 9.811], [0.727, 4.237, 5.272], [3.308, 6.438, 11.389], [4.322, 1.927, 9.863], [0.891, 2.813, 10.779], [1.226, 7.245, 8.36], [0.24, 4.218, 8.345], [4.294, 7.634, 10.937], [5.361, 7.169, 6.844], [0.87, 9.965, 8.184], [9.397, 2.346, 5.238], [8.849, 8.956, 10.478], [0.625, 1.338, 10.12], [4.699, 8.564, 6.457], [7.74, 9.397, 14.292], [9.644, 3.925, 5.64], [10.428, 0.563, 8.859], [3.576, 10.164, 11.194], [9.189, 10.276, 9.604], [4.219, 6.012, 6.776], [7.773, 5.666, 7.871], [6.551, 6.678, 5.852], [2.922, 5.361, 14.058], [5.131, 3.956, 11.062], [10.462, 3.773, 9.863], [0.819, 9.331, 6.684], [2.844, 6.416, 15.322], [2.749, 7.837, 8.199], [1.814, 3.294, 6.118], [8.352, 7.78, 9.479], [3.525, 4.036, 14.817], [7.462, 3.146, 10.001], [3.831, 5.905, 12.855], [0.348, 7.302, 11.234], [6.019, 4.172, 6.506], [0.948, 5.666, 8.457], [7.264, 8.625, 13.018], [7.454, 4.531, 12.263], [9.992, 1.498, 7.606], [10.035, 8.652, 11.629], [1.41, 1.772, 5.708], [3.855, 3.691, 10.012], [2.364, 9.515, 6.233], [7.235, 5.285, 6.362], [5.585, 8.858, 12.814], [2.458, 3.112, 10.825], [0.55, 7.742, 9.705], [0.264, 3.926, 13.671], [8.552, 5.665, 12.61], [4.112, 3.984, 8.424], [5.928, 7.349, 8.371], [10.37, 1.303, 6.024], [6.813, 5.848, 10.296], [1.445, 5.004, 13.516], [1.483, 3.366, 7.716], [7.685, 9.201, 11.561], [5.709, 9.985, 10.282], [9.398, 4.831, 13.783], [3.213, 5.325, 10.281], [8.346, 4.826, 5.245], [10.339, 9.637, 18.687], [3.403, 5.387, 22.632], [10.402, 0.136, 22.629], [8.624, 1.514, 20.78], [6.902, 7.914, 22.442], [2.103, 4.233, 17.373], [8.558, 5.826, 16.971], [3.398, 8.091, 20.226], [5.136, 6.783, 20.769], [1.63, 1.464, 20.694], [7.776, 7.016, 13.134], [10.403, 3.913, 24.018], [8.668, 9.361, 20.602], [8.651, 2.619, 24.389], [4.961, 3.982, 20.235], [1.652, 1.25, 22.912], [3.524, 1.544, 18.822], [5.152, 7.872, 24.398], [3.403, 3.911, 24.015], [0.03, 6.906, 18.74], [5.154, 1.248, 22.912], [5.115, 9.287, 20.596], [5.088, 5.15, 17.113], [6.907, 1.564, 18.786], [3.401, 2.66, 22.429], [8.642, 0.277, 19.19], [5.178, 1.484, 20.809], [1.656, 5.059, 24.449], [3.402, 0.133, 22.626], [8.652, 6.505, 22.929], [1.652, 2.619, 24.383], [3.355, 6.492, 18.795], [1.495, 5.547, 19.067], [8.653, 10.316, 24.446], [10.403, 5.389, 22.636], [6.939, 8.191, 20.354], [10.402, 9.168, 24.025], [1.606, 0.336, 18.92], [1.63, 6.76, 20.772], [5.152, 2.618, 24.384], [10.395, 2.664, 22.431], [8.672, 5.594, 18.842], [5.153, 5.058, 24.448], [10.415, 8.209, 20.284], [10.394, 7.916, 22.443], [8.65, 7.873, 24.404], [10.288, 1.626, 18.8], [6.901, 2.662, 22.43], [6.852, 6.903, 18.841], [8.652, 1.252, 22.915], [6.938, 2.945, 20.28], [5.155, 6.5, 22.926], [6.904, 3.911, 24.017], [1.71, 9.272, 20.355], [3.531, 9.492, 18.586], [6.993, 4.341, 18.811], [5.164, 0.21, 19.208], [3.403, 9.167, 24.021], [6.904, 5.387, 22.634], [1.654, 10.314, 24.443], [10.35, 2.972, 20.297], [5.151, 10.314, 24.444], [1.65, 7.872, 24.396], [8.654, 5.06, 24.45], [5.355, 5.569, 19.038], [3.392, 2.745, 20.39], [6.903, 9.166, 24.024], [1.807, 4.01, 20.336], [1.653, 6.502, 22.926], [6.903, 0.134, 22.629], [3.4, 7.912, 22.441], [8.682, 6.847, 20.705], [0.386, 3.054, 15.034], [10.35, 4.346, 18.764], [1.67, 1.047, 16.921], [1.321, 2.75, 16.558], [10.114, 7.527, 15.493], [3.013, 9.395, 15.313], [8.654, 4.012, 20.588], [0.321, 2.946, 12.342], [4.352, 1.968, 12.981], [6.371, 7.685, 16.146], [6.904, 9.593, 18.749], [3.483, 5.018, 16.433], [8.21, 1.503, 12.062], [7.389, 3.503, 15.944]]}, "run_times": ["melt and quench of 2 cells with the learned potential PET-MAD, 64 runs (158 atoms): 3,193 to 6,081 s each on 4 vCPUs (AMD EPYC).", "r²SCAN relaxation, 125 runs (158 atoms): 126 to 1,366 s each on 16 vCPUs (AMD EPYC, Intel Xeon).", "HSE06 single point, 4 runs (158 atoms): 643 to 978 s each on 16 vCPUs (AMD EPYC, Intel Xeon)."]}